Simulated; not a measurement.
{"formula": "La12MgCo6", "space_group": "Im-3", "property": "Bader charges", "method": {"name": "r²SCAN, with Bader's analysis of the density", "program": "our DFT code", "known_error": "In our tests on over 100 crystals, our DFT code's and VASP's mean charges of an element differed by 0.01 e in the median, and by about 0.3 e at most, in perchlorates, where our DFT code's match a calculation with all the electrons."}, "notes": ["A Bader charge is not an oxidation state: in a salt it's usually smaller, and in an alloy it also counts how the atoms share the space.", "Our own script averages the atoms' charges, and gives any maximum of the density on a bond between two like atoms of a non-metal or metalloid to those atoms.", "Electrons between the atoms, as in an electride, count as an atom's unless the density has a maximum there.", "The remaining notes are on the crystal's structure and ground state.", "r²SCAN puts the magnetic metals Cr, Fe and Co too low in energy beside many of their compounds, so one that has been made can seem unstable, most of all where that element is among its competing phases.", "r²SCAN can give a metal moments that are too large, or that the real one lacks, and can choose the wrong order."], "caution": "The crystal's structure or ground state is in some doubt; see the notes after the results.", "structure": {"cell": {"a": 10.241}, "sites": [["La", "24g", 0, 0.1939, 0.3125], ["Mg", "2a", 0, 0, 0], ["Co", "12e", 0.1101, 0, 0.5]], "relaxed_in": "r²SCAN", "starting_structure": "a calculated one from the Alexandria database"}, "values": {"mean_charges_e": {"La": 0.79, "Mg": -0.92, "Co": -1.32}, "mean_basin_volumes_Å3": {"La": 29.6, "Mg": 38.9, "Co": 22.6}, "electrons_outside_the_atoms_per_formula_unit": 0.62}, "ground_state": {"method": "r²SCAN", "program": "our DFT code", "energy_above_hull_meV_per_atom": 52, "magnetic_order": "ferrimagnetic"}, "notes_on_the_results": {"notes": ["The density has maxima away from the nuclei, whose 0.62 electrons per formula unit belong to no atom.", "The remaining notes are on the crystal's structure and ground state.", "A non-collinear magnetic order, of which none was calculated, is likely to be lower.", "In its magnetic order, a distortion strains the crystal by up to 0.2% and shifts atoms by up to 0.01 Å, which is averaged out in the structure that is given."]}, "run_times": {"this_property": ["Our DFT code, r²SCAN single point with Bader charges (19 atoms, 6×6×6 k-mesh, spin-polarised): 2.6 min on 16 vCPUs (AMD EPYC)."]}}